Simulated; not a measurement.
{"step": "Ti(CH3CH(CH3)O)* → Ti* + CH3CH(CH3)O*", "face": "C54-TiSi₂(131)", "about": "Part of a network of reactions for the thermal atomic layer deposition of TiSi2 on itself. The slab was cut from the crystal at rev-vdW-DF2's lattice (a = 4.805, b = 8.267, c = 8.541 Å), and is 7.5 Å thick, with its lowest 50% of atoms held and Si and Ti outermost. In rev-vdW-DF2 its surface energy is 10% above that of the lowest face that was tried, (111), at chemical potentials midway between those of the film's equilibria with its two neighbouring solids. In rev-vdW-DF2's tests of this slab with Cl, CO and an adatom, a finer k-mesh than the energies' moved an energy of adsorption by up to 0.01 eV (0.8%), a wider cell (where the site was the same) by 0.008 eV (0.5%), and more held layers by 0.01 eV (0.7%), where the percentages are of those energies' mean size. By rev-vdW-DF2's static energies this ending would take up more Si even at the film's Si-poor limit, so a lone fragment here binds to a face that would probably be partly covered. The film is taken to be this form of the crystal, though it may grow in another, or be amorphous.", "method": "Plane-wave PAW DFT in our DFT code. rev-vdW-DF2 made the structures and vibrations, from starts that learned potentials proposed, and r²SCAN+rVV10, optB88-vdW and RPBE are single points on those structures. optB88-vdW is close kin to rev-vdW-DF2, so their agreement shows little, and RPBE has no dispersion, so it binds large fragments too weakly. A star marks what is adsorbed. Each fragment is alone in its cell on a clean face, where a film that grows is crowded and rough. Energies are electronic, with no zero-point energy unless they say so. The slab is Ti24Si48, with its lowest 36 atoms held, in a cell of 1.11 nm² by 25 Å, with a dipole correction. Its k-mesh is 2×2 shifted for structures and 3×3 shifted for energies, which are extrapolated from a Gaussian smearing of 0.2 eV. Each energy had a search for lower electronic states. rev-vdW-DF2's also tested for a magnet, and the other methods have spin only where it found one. Wavenumbers are with the slab held still, so by the reduced mass the stretch of a bond to one of its atoms is too low, by up to about half where that atom is much the lighter. Reactants and products are each at their lowest found, and apart, from runs that aren't among those timed here. Atoms count as bonded within 1.22 times the sum of their covalent radii plus 0.1 Å, and hollows of different stacking aren't told apart.", "search": "The learned potential PET-MAD began 18 scans and 40 guesses with the bonds half made, and refined the lowest, which it also tried at 24 other places. Another learned potential climbed from 32 copies of the lowest tops. DFT tried 2 of the lowest paths, and a lower one may exist. Moves between sites and conformers are taken to be faster than the step. One calculator jumped between all these structures, which is the likely cause of any warning on its trajectory's energy.", "known_errors": ["Against 15 barriers of small molecules on Ru, Rh, Ir and NiAl, derived from measurements (three are those of functionals that match molecular beams, one of them RPBE), the mean absolute error was 0.41 eV (46% of the mean size) in rev-vdW-DF2, 0.50 (55%) in r²SCAN+rVV10, 0.35 (39%) in optB88-vdW and 0.16 (18%) in RPBE. On average rev-vdW-DF2 put the 7 from the gas 0.56 eV (77%) too low, the 5 splittings on the surface 0.29 eV (31%) too low and the 3 recombinations 0.28 eV (22%) too high. In rev-vdW-DF2, 29 differences between them of over 0.2 eV (0.87 on average) were 58% off, and 86% had the right sign. So rev-vdW-DF2 missed our pass mark (0.2 eV and 25%, with differences under 50% off and 85% right in sign). RPBE met it. Trends between faces are barely tested. No measured case had a halogen, a precursor or a large ligand, or was on Mo or a silicide.", "In all 26 whole reactions that were checked against tabulated enthalpies (of metal halides, carbonyls and RuO₄), all four methods put the way from the gaseous precursor to the film too far uphill, by a mean 1.6 to 1.9 eV a molecule (47% to 57% of the mean size). Their spread doesn't show this error, and how it's shared among the steps is unknown.", "A random 162 steps were searched again on PET-MAD alone, about three times as hard and from another seed. In rev-vdW-DF2 its top was over 0.1 eV lower (about 14% of a typical barrier) in 24, and that much higher in 11. Only 10 of the lower ones were converged saddles that lead to the products, and those were at most 0.5 eV lower.", "As a test of the program alone, VASP made r²SCAN+rVV10 single points on the same structures for 1099 steps of smaller fragments without spin. Its barriers differed from our DFT code's by a mean 0.004 eV (0.6% of their mean size), and by at most 0.03."], "outcome": "The top is a saddle that was converged on DFT's forces, with a negative curvature along its mode. DFT relaxations from its two sides gave the structures before and after it. Those could stop at 0.05 eV/Å, so either may be a shelf and no true minimum.", "top_above_the_reactants_eV": {"rev-vdW-DF2": 0.69, "r²SCAN+rVV10": 0.76, "optB88-vdW": 0.67, "RPBE": 0.57, "range": "0.19 eV, 28% of their mean size (0.09 eV without RPBE)"}, "reaction_energy_eV": {"rev-vdW-DF2": 0.6, "r²SCAN+rVV10": 0.67, "optB88-vdW": 0.58, "RPBE": 0.51, "range": "0.16 eV, 27% of their mean size (0.09 eV without RPBE)", "signs": "agree"}, "rates": {"about": "By transition-state theory, at kT/h over the highest in free energy of the top and the two sides, with no tunnelling, diffusion or count of equivalent paths. Where two fragments meet, a constant is per site, and is to be multiplied by both coverages. The adsorbate's atoms vibrate harmonically on a rigid slab, with imaginary modes and those under 50 cm⁻¹ raised to that, which understates the entropy of what is loosely bound.", "°C": [200, 300, 400], "forward": {"rev-vdW-DF2_zero_point_change_to_the_top_eV": -0.01, "rev-vdW-DF2_prefactor_over_the_top_at_300_°C_per_s": "6.6e+12", "log10_rate_constant_per_s": {"rev-vdW-DF2": [5.5, 6.8, 7.7], "r²SCAN+rVV10": [4.9, 6.3, 7.3], "optB88-vdW": [5.8, 7.1, 7.9], "RPBE": [6.8, 7.9, 8.6], "range": [1.9, 1.6, 1.3], "range_without_RPBE": [0.9, 0.8, 0.6]}}, "backward": {"rev-vdW-DF2_zero_point_change_to_the_top_eV": -0.02, "rev-vdW-DF2_prefactor_over_the_top_at_300_°C_per_s": "4.6e+12", "log10_rate_constant_per_s": {"rev-vdW-DF2": [11.9, 12.0, 12.2], "r²SCAN+rVV10": [12.0, 12.1, 12.2], "optB88-vdW": [12.0, 12.1, 12.2], "RPBE": [12.1, 12.2, 12.3], "range": [0.2, 0.2, 0.1], "range_without_RPBE": [0.1, 0.1, 0.0]}}}, "in_rev-vdW-DF2": {"apart": {"Ti(CH3CH(CH3)O)*": "Ti to 4 Si and 2 Ti; O to 1 Ti", "Ti*": "Ti to 4 Si and 1 Ti", "CH3CH(CH3)O*": "O to 1 Ti"}, "along_the_path": {"before": {"eV_against_the_top_on_the_structures_mesh": -0.6, "parting_Ti1–O12_Å": 1.98, "bonded": "Ti to 4 Si and 2 Ti; O to 1 Ti"}, "top": {"eV_against_the_top_on_the_structures_mesh": 0.0, "parting_Ti1–O12_Å": 3.16, "bonded": "Ti to 4 Si and 1 Ti; O to 1 Ti"}, "after": {"eV_against_the_top_on_the_structures_mesh": -0.02, "parting_Ti1–O12_Å": 3.67, "bonded": "Ti to 4 Si and 2 Ti; O to 1 Ti"}}, "at_the_top": {"bonds_to_the_slab_Å": {"Ti1–Si(s)": [2.33, 2.55, 2.56, 2.88], "Ti1–Ti(s)": [2.77], "O12–Ti(s)": [1.82]}, "own_bonds_Å": {"C2–C6": 1.52, "C6–C8": 1.52, "C6–O12": 1.42}, "bader_charge_e": 0.38, "bader_charges_e": {"Ti1": 0.98, "C2": 0.02, "C6": 0.53, "C8": 0.02, "O12": -1.14}, "work_function_eV": {"clean": 4.38, "with_it": 3.77}, "d_band_centre_of_the_bonded_atoms_when_clean_eV": 1.09, "largest_move_of_a_slab_atom_Å": 0.49, "wavenumbers_cm-1": "20i 37 46 64 131 138 162 230 257 274 293 406 425 509 833 901 913 980 1112 1114 1147 1305 1316 1344 1360 1422 1428 1436 1450 2852 2926 2939 2990 3008 3013 3016", "structure_Å": "Ti1 0.00 0.00 1.09; C2 2.73 -2.06 3.54; H3 3.56 -2.45 2.92; H4 2.54 -1.02 3.24; H5 3.05 -2.07 4.59; C6 1.49 -2.92 3.34; H7 0.66 -2.51 3.97; C8 1.72 -4.38 3.72; H9 0.81 -4.97 3.52; H10 2.54 -4.80 3.12; H11 1.98 -4.46 4.78; O12 1.07 -2.84 1.99; Ti(s) -2.12 0.28 -0.66; Si(s) 0.37 -1.07 -0.95; Si(s) -1.69 -2.12 0.14; Si(s) 2.14 0.96 0.05; Si(s) -0.71 2.24 0.10; Ti(s) 0.96 -3.21 0.21"}}, "run_times": ["a search for a fragment's poses with the learned potential PET-MAD (84 atoms): 1,072 s on 16 vCPUs (Intel Xeon).", "a search for a step's saddles with the learned potential PET-MAD (84 atoms): 2,329 s on 16 vCPUs (Intel Xeon).", "rev-vdW-DF2 search for a saddle and its ends in our DFT code, with the learned potential PET-MAD choosing the steps, 2 runs (84 atoms): 494 to 1,063 s each on 16 vCPUs (AMD EPYC, Intel Xeon).", "rev-vdW-DF2 relaxation of a slab in our DFT code (72 atoms): 31 s on 16 vCPUs (AMD EPYC).", "rev-vdW-DF2 single point on a slab in our DFT code, with a search for lower electronic states, 3 runs (72 to 84 atoms): 14 to 513 s each on 16 vCPUs (AMD EPYC, Intel Xeon).", "r²SCAN+rVV10 single point on a slab in our DFT code, with a search for lower electronic states, 2 runs (72 to 84 atoms): 104 to 181 s each on 16 vCPUs (AMD EPYC, Intel Xeon).", "optB88-vdW single point on a slab in our DFT code, with a search for lower electronic states, 2 runs (72 to 84 atoms): 31 to 45 s each on 16 vCPUs (AMD EPYC).", "RPBE single point on a slab in our DFT code, with a search for lower electronic states, 2 runs (72 to 84 atoms): 40 to 81 s each on 16 vCPUs (Intel Xeon).", "searches for saddles and their ends with a learned potential, and not DFT (84 atoms): 30 s on one shared H100.", "rev-vdW-DF2 force constants of an adsorbate by finite differences in our DFT code, 2 runs (84 atoms): 422 to 457 s each on 16 vCPUs (AMD EPYC)."]}